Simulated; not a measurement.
{"formula": "MnInGaF6", "space_group": "P312", "property": "magnetic ground state among collinear orders", "method": {"name": "r²SCAN+U (U = 1.7 eV on Mn)", "program": "dft", "known_error": "On oxides and halides with a U in our tests, it told rightly whether a magnet has a net moment or is an antiferromagnet in 158 of 184, missed measured ordered moments by 0.3 μB on average, and gave an order to 10 of 11 that really have none. Its competing phases and elements may have used one too. Put on one zero, their energies agreed within 0.13 meV per atom in nine of ten, but about one magnetic run in fifty ended in another state."}, "notes": ["The moments are spins alone, and a site's is that within a sphere whose radius is about 0.4 of its atom's shortest bond.", "In our tests on five chlorides and bromides, the gap in r²SCAN with a U was up to 1.5 eV too narrow. We have tested no fluoride, whose gap may be several eV too narrow."], "caution": "Some of these results are doubtful; see the notes after them.", "values": {"magnetic_order": "ferromagnetic", "kind_of_order_is_decided_in_this_method": false, "net_moment_μB_per_formula_unit": 5.0, "magnetisation_T": 0.39, "site_moments_μB": {"Mn": 4.28}}, "structure": {"cell": {"a": 5.434, "c": 5.819}, "sites": [["Mn", "1a", 0, 0, 0], ["In", "1d", "1/3", "2/3", 0.5], ["Ga", "1e", "2/3", "1/3", 0], ["F", "6l", 0.3639, 0.0594, 0.8158]], "relaxed_in": "r²SCAN+U (U = 1.7 eV on Mn)", "starting_structure": "a calculated one from the Alexandria database"}, "ground_state": {"method": "r²SCAN+U", "program": "dft", "energy_above_hull_meV_per_atom": 32}, "notes_on_the_results": {"notes": ["The lowest orders that were compared lie within 1 meV per magnetic atom of each other, so in this method the crystal would order only below about 10 K, if at all, unless other pairs of spins couple more strongly.", "The magnetic order is undecided, since the lowest states are too close to rank with confidence. One of them has opposed spins and no net moment, and the values are for another.", "This is the lowest state found from four collinear starts. With the full k-points, and relaxed only where that promised a gain, the best other state, in which the share of Mn–Mn pairs that are opposed is none at 5.43 Å and all at 5.82 Å, lies within 0.1 meV per Mn of it. The gap depends on the order: in r²SCAN+U and on the same k-points, another state, with opposed spins and no net moment, has a gap that is 0.21 eV wider."]}}